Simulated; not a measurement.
{"formula": "CaLa2N", "space_group": "R3m", "property": "Bader charges", "method": {"name": "r²SCAN+rVV10, with Bader's analysis of the density", "program": "our DFT code", "known_error": "In our tests on over 100 crystals, our DFT code's and VASP's mean charges of an element differed by 0.01 e in the median, and by about 0.3 e at most, in perchlorates, where our DFT code's match a calculation with all the electrons."}, "notes": ["A Bader charge is not an oxidation state: in a salt it's usually smaller, and in an alloy it also counts how the atoms share the space.", "Our own script averages the atoms' charges, and gives any maximum of the density on a bond between two like atoms of a non-metal or metalloid to those atoms.", "Electrons between the atoms, as in an electride, count as an atom's unless the density has a maximum there.", "The remaining notes are on the crystal's structure and ground state.", "r²SCAN+rVV10 can give a metal moments that are too large, or that the real one lacks, and can choose the wrong order."], "caution": "Some of these results are doubtful; see the notes after them.", "structure": {"cell": {"a": 3.759, "c": 29.294}, "sites": [["Ca", "3a", 0, 0, 0], ["La", "3a", 0, 0, 0.2152], ["La", "3a", 0, 0, 0.4526], ["N", "3a", 0, 0, 0.8337]], "relaxed_in": "r²SCAN+rVV10", "starting_structure": "a calculated one from the Alexandria database"}, "values": {"mean_charges_e": {"Ca": null, "La": 0.9, "N": -1.86}, "mean_basin_volumes_Å3": {"Ca": 34.8, "La": 32.2, "N": 16.1}, "electrons_outside_the_atoms_per_formula_unit": null}, "ground_state": {"method": "r²SCAN+rVV10", "program": "our DFT code", "energy_above_hull_meV_per_atom": 40, "magnetic_order": "ferromagnetic"}, "notes_on_the_results": {"notes": ["The density has maxima away from the nuclei, whose 0.24 electrons per formula unit belong to no atom.", "Some are so faint that a small change of the density could remove them. Ca has +0.29 e with them and about +0.05 without, so its charge is not settled.", "The basins leave out 4% of the cell, where the density is under 0.001 electrons per bohr³ or belongs to no atom."]}, "run_times": {"this_property": ["Our DFT code, r²SCAN+rVV10 single point with Bader charges (4 atoms, 2,646 k-points, spin-polarised): 1.8 min on 16 vCPUs (Intel Xeon)."]}}